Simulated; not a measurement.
{"formula": "Ba2Au7Zn", "space_group": "P-4m2", "property": "electric field gradients and quadrupole couplings", "method": {"name": "r²SCAN", "program": "dft", "known_error": "These runs use's own PAW data, which differ from the ground state's."}, "notes": ["The gradients are for atoms at rest. Vzz is the tensor's principal value of largest size. A coupling is the size of eQVzz/h, for the isotope's tabulated quadrupole moment Q (Stone, IAEA, INDC(NDS)-0833, 2021). A site's number counts its element's sites in the structure's order.", "Spin–orbit coupling is left out, which can move the gradients at and beside Au. In our tests it moved some heavy elements' by next to nothing, and Bi's in Bi₂Se₃ by over half."], "caution": "Some of these results are doubtful; see the notes after them.", "values": {"sites": {"Ba": {"Vzz_1e21_V_per_m2": -1.19, "asymmetry": 0.86, "isotope": "137Ba", "quadrupole_coupling_size_MHz": 6.78, "highest_NQR_line_MHz": 3.79}, "Au1": {"Vzz_1e21_V_per_m2": 10.3, "asymmetry": 0.0, "Vzz_axis": "along c", "isotope": "197Au", "quadrupole_coupling_size_MHz": 137, "highest_NQR_line_MHz": 68.4}, "Au2": {"Vzz_1e21_V_per_m2": 11.8, "asymmetry": 0.0, "Vzz_axis": "along c", "isotope": "197Au", "quadrupole_coupling_size_MHz": 156, "highest_NQR_line_MHz": 78.0}, "Au3": {"Vzz_1e21_V_per_m2": 11.8, "asymmetry": 0.0, "Vzz_axis": "along c", "isotope": "197Au", "quadrupole_coupling_size_MHz": 156, "highest_NQR_line_MHz": 78.1}, "Au4": {"Vzz_1e21_V_per_m2": 18.5, "asymmetry": 0.9, "Vzz_axis": "at right angles to c", "isotope": "197Au", "quadrupole_coupling_size_MHz": 245, "highest_NQR_line_MHz": 138}, "Au5": {"Vzz_1e21_V_per_m2": -17.7, "asymmetry": 0.07, "Vzz_axis": "along c (towards a neighbouring Au)", "isotope": "197Au", "quadrupole_coupling_size_MHz": 233, "highest_NQR_line_MHz": 117}, "Zn": {"Vzz_1e21_V_per_m2": 2.97, "asymmetry": 0.0, "isotope": "67Zn", "quadrupole_coupling_size_MHz": 8.76, "highest_NQR_line_MHz": 2.63}}}, "structure": {"cell": {"a": 4.664, "c": 11.134}, "sites": [["Ba", "2g", 0, 0.5, 0.244], ["Au", "1a", 0, 0, 0], ["Au", "1b", 0.5, 0.5, 0], ["Au", "1c", 0.5, 0.5, 0.5], ["Au", "2g", 0, 0.5, 0.6219], ["Au", "2g", 0, 0.5, 0.8621], ["Zn", "1d", 0, 0, 0.5]], "relaxed_in": "r²SCAN", "starting_structure": "a calculated one from the Alexandria database"}, "ground_state": {"method": "r²SCAN", "program": "dft", "energy_above_hull_meV_per_atom": 71, "magnetic_order": "none"}, "notes_on_the_results": {"notes": ["By Löwdin's projections in the DFT code, Au3's d orbitals hold 9.78 electrons, and dxy + dx²−y² − (dxz + dyz)/2 − dz² is −0.01, with z along the axis of Vzz; Au4's d orbitals hold 9.76 electrons, and dxy + dx²−y² − (dxz + dyz)/2 − dz² is +0.01, with z along the axis of Vzz; Au5's d orbitals hold 9.75 electrons, and dxy + dx²−y² − (dxz + dyz)/2 − dz² is +0.01, with z along the axis of Vzz. These counts move charge from anions to cations, so they compare only between sites with like neighbours, and to about 0.03 electron. A positive imbalance makes Vzz more positive, but uneven p orbitals, which aren't counted, often outweigh it.", "The gradient at Au1, Au2, Au3, Au4 and Au5 is less sure than the known error says. Those of linear gold(I) were 11 to 38% too small, and those of square-planar gold(III) up to 1.9 mm/s off, most of all where the measured one is near zero.", "At Ba and Zn, a coarser mesh of k-points may change the gradient by up to a quarter, or by 0.04 × 10²¹ V/m² where it is small.", "Where the asymmetry is near 1, Vzz's sign and axis say little."]}, "run_times": {"this_property": ["r²SCAN single point with electric field gradients (10 atoms, 1,620 k-points): 2.0 min on 4 vCPUs (Intel Xeon).", "r²SCAN single point with electric field gradients on a coarser k-mesh as a check (10 atoms, 768 k-points): 1.9 min on 4 vCPUs (Intel Xeon).", "r²SCAN single point (10 atoms, 384 k-points): 65 s on 4 vCPUs (Intel Xeon).", "Together these used 20 vCPU-minutes."]}}